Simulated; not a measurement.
{"formula": "ZnCo3F8", "space_group": "C222", "property": "effective masses", "method": {"name": "r²SCAN+U without spin–orbit coupling or phonons, as the bare bands' conductivity masses, averaged over each edge's carriers at 300 K", "program": "The DFT code and BoltzTraP2 26.3.1"}, "notes": ["A carrier's mass is the harmonic mean over directions.", "The distance to the next band is the least at one k-point, among the states within 0.1 eV of the edge.", "The masses are averaged over magnetic domains.", "A density-of-states mass is that of one band with both spins which would hold as many carriers.", "The moments are held in their order, which a real crystal may have lost at 300 K. Another order, even of nearly the same energy, can halve or double a heavy mass.", "Values are capped at 50 mₑ. A heavier mass is only rough, and the interpolation's noise can make it far too light.", "These masses can depend strongly on the U, and with the same U two codes differed by a quarter in one of our tests. Real carriers in such a crystal may hop as small polarons, which are left out.", "Coordinates of k are in the reciprocal axes of the conventional cell.", "The remaining notes are on the crystal's structure and ground state.", "In our tests on five chlorides and bromides, the gap in r²SCAN with a U was up to 1.5 eV too narrow. We have tested no fluoride, whose gap may be several eV too narrow.", "r²SCAN+U can choose the wrong magnetic order, or give one to a crystal that really has none."], "caution": "Some of these results are doubtful; see the notes after them.", "structure": {"cell": {"a": 5.436, "b": 9.515, "c": 6.083}, "sites": [["Zn", "2a", 0, 0, 0], ["Co", "2d", 0, 0, 0.5], ["Co", "4k", 0.25, 0.25, 0.2487], ["F", "4g", 0, 0.215, 0], ["F", "4h", 0, 0.2145, 0.5], ["F", "8l", 0.2403, 0.0339, 0.2474]], "relaxed_in": "r²SCAN+U (U = 2.3 eV on Co)", "starting_structure": "a calculated one from the Alexandria database"}, "values": {"electron_mass_mₑ": 7.4, "electron_masses_by_direction_mₑ": {"along c": 6.9, "along b": 7.0, "along a": 8.6}, "electron_density_of_states_mass_mₑ": 2.3, "effective_density_of_conduction_states_at_300_K_per_cm3": 9e+19, "conduction_bottom_at": "Γ", "distance_to_the_next_conduction_band_of_its_spin_eV": 0.07, "distance_to_the_conduction_bottom_of_the_other_spin_eV": 0.05, "hole_mass_mₑ": "over 50", "hole_masses_by_direction_mₑ": {"along b": "over 50", "along a": "over 50", "along c": "over 50"}, "hole_density_of_states_mass_mₑ": 21, "effective_density_of_valence_states_at_300_K_per_cm3": 2.4e+21, "valence_top_at": "zone-boundary point k = (0.5, 0.5, 0.5)", "distance_to_the_next_valence_band_of_its_spin_eV": 0.03, "distance_to_the_valence_top_of_the_other_spin_eV": 0.13}, "ground_state": {"method": "r²SCAN+U", "program": "dft", "energy_above_hull_meV_per_atom": 86, "magnetic_order": "ferrimagnetic", "kind_of_order_is_decided_in_this_method": false}, "notes_on_the_results": {"notes": ["Holes, whose edge lies at the zone-boundary point k = (0.5, 0.5, 0.5): 93 mₑ along b, 110 along a and 120 along c, with a harmonic mean of 110. Their density-of-states mass, that of one band with both spins which would hold as many carriers as all their valleys do, is 21.1 mₑ. At the edge's own wavevector, the next band of its spin lies 0.09 eV lower. Among the states within 0.1 eV of the edge, that vertical distance falls to about 0.03 eV. The other spin's edge lies about 0.13 eV lower.", "HSE06 puts the valence top at zone-boundary point k = (0, 0, 0.5), so the holes' masses may differ from these.", "The remaining notes are on the crystal's structure and ground state.", "The magnetic order is undecided, since the lowest states are too close to rank with confidence."], "on_the_method": {"known_error": "We have no test on magnets or on bands as narrow as its electrons' and holes', whose masses depend strongly on the functional and the U, and whose real carriers often hop as small polarons."}}, "run_times": {"this_property": ["r²SCAN+U single point with band energies, 5 runs (12 atoms, 252 k-points, spin-polarised): from 19 s (bands at 86 k-points) to 51 s (bands at 320 k-points) on 16 vCPUs (AMD EPYC), summing to 2.8 min.", "BoltzTraP2, band interpolation and Boltzmann transport (12 atoms, 11 bands, 203 irreducible k-points): 11 s on 4 vCPUs (AMD EPYC).", "Together these used 45 vCPU-minutes."]}}